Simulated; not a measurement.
{"formula": "Ba2La4As3O2", "space_group": "I4/mmm", "property": "relaxed structure and formation energy", "method": {"name": "r²SCAN+rVV10", "program": "dft"}, "notes": ["A learned potential took the relaxation's first steps, and DFT finished it. No distortion of lower symmetry was looked for, except any that an order of spins or orbitals brings, so the crystal may be unstable against one.", "The hull is built from a list of measured and predicted phases of these elements, in the same method. Most of those were relaxed by a learned potential and then loosely by DFT, which in a few left the potential's cell as it was.", "The states at the Fermi level are averaged over about 0.1 eV.", "A label such as As1 counts that element's sites, in the structure's order.", "Our list of phases has no other structure of this formula, so none was compared."], "structure": {"cell": {"a": 4.835, "c": 25.589}, "sites": [["Ba", "4e", 0, 0, 0.3008], ["La", "8g", 0, 0.5, 0.077], ["As", "2a", 0, 0, 0], ["As", "4e", 0, 0, 0.1654], ["O", "4e", 0, 0, 0.4039]], "relaxed_in": "r²SCAN+rVV10", "before_relaxation": {"source": "a calculated one from the Alexandria database", "space_group": "I4/mmm", "cell": {"a": 4.864, "c": 25.901}, "sites": [["Ba", "4e", 0, 0, 0.3012], ["La", "8g", 0, 0.5, 0.0769], ["As", "2a", 0, 0, 0], ["As", "4e", 0, 0, 0.1647], ["O", "4e", 0, 0, 0.4057]]}}, "values": {"formation_energy_eV_per_atom": -2.088, "energy_above_hull_meV_per_atom": 39, "cohesive_energy_eV_per_atom": 5.38, "band_gap_eV": 0.0, "states_at_fermi_level_per_eV_per_atom": 0.28, "unenhanced_sommerfeld_coefficient_mJ_per_K2_per_mol_of_atoms": 0.67, "density_g_per_cm3": 6.04, "volume_Å3_per_atom": 27.19, "magnetic_order": "none", "dimensions_of_bonding": 3, "is_polar": false, "nearest_neighbours_Å": {"La–O": 2.47, "Ba–O": 2.64, "La–As": 3.12}, "neighbours": {"Ba": "1 O at 2.64 Å and 5 As (1 at 3.46 and 4 at 3.53 Å) [BaOAs₅ octahedron, angles 76 to 104°]", "La": "2 O at 2.47 Å (157° apart), 4 As (2 at 3.12 and 2 at 3.31 Å), 5 La (4 at 3.42 and 1 at 3.94 Å) and 2 Ba at 3.95 Å [LaO₂As₄ octahedron, angles 82 to 102°]", "As1": "8 La at 3.12 Å", "As2": "4 La at 3.31 Å and 5 Ba (1 at 3.46 and 4 at 3.53 Å)", "O": "4 La at 2.47 Å and 1 Ba at 2.64 Å"}, "lowest_mixture_of_other_formulas": [{"formula": "LaAs", "space_group": "Fm-3m", "share_of_atoms": 0.455, "formation_energy_eV_per_atom": -1.834, "structure_is_from": "the Materials Project"}, {"formula": "La2O3", "space_group": "P-3m1", "share_of_atoms": 0.303, "formation_energy_eV_per_atom": -3.738, "structure_is_from": "the Materials Project"}, {"formula": "Ba", "share_of_atoms": 0.136}, {"formula": "Ba3LaAs3", "space_group": "R3c", "share_of_atoms": 0.106, "formation_energy_eV_per_atom": -1.512, "structure_is_from": "our own calculations"}], "energy_above_that_mixture_meV_per_atom": 39}, "notes_on_the_results": {"notes": ["Through its 5 As and 1 O, Ba shares faces with 4 La, edges with 8 Ba, and corners with 4 Ba (Ba–As–Ba 152°) and 12 La. Through its 4 As and 2 O, La shares faces with 2 Ba and 4 La, edges with 3 La, and corners with 6 Ba and 8 La (La–O/As–La 114 to 180°).", "The formation energy is relative to bcc Ba, double hcp La, grey As and O₂ molecules.", "No lower state came from starting with parallel spins."], "on_the_method": {"known_error": "On compounds with a large volume per atom in our tests, it missed measured formation enthalpies by 0.06 eV per atom and volumes by 1.7% on average. Its competing phases and elements may have used any of our builds. Put on one zero, their energies agreed within 0.13 meV per atom in nine of ten, but about one magnetic run in fifty ended in another state."}}, "run_times": {"relaxation_and_ground_state": ["The learned potential PET-MAD, first guess at the structure, which DFT may not use (11 atoms): 14 s on 4 vCPUs (AMD EPYC).", "r²SCAN+rVV10 single point, 5 runs (11 atoms): from 13 s (100 k-points, light settings) to 22 s (288 k-points) on 4 vCPUs (AMD EPYC), summing to 89 s.", "r²SCAN+rVV10 relaxation (11 atoms, 128 k-points, 5 steps): 12 s on 16 vCPUs (AMD EPYC).", "r²SCAN+rVV10 single point with band energies (11 atoms, 144 k-points, bands at 91 k-points): 8 s on 16 vCPUs (AMD EPYC).", "Together these used 12 vCPU-minutes."]}}